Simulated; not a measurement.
{"series": "P in place of Al at the grain boundaries of RhAl (CsCl type)", "what_changes": "the boundary", "about": "These values are gathered from the members' own records, and the series may have further members that aren't given here. A pair of members is compared in the methods that have both. The methods disagree on it if two put it in opposite orders, each by more than any stated margin, and it's otherwise too close to tell if one is within that margin. Signs are counted likewise. A percentage is null where the mean size is within the margin. Agreement between methods doesn't show that they're right.", "quantities": [{"quantity": "segregation energy, in eV: the guest's lowest form at the boundary less its lowest in the bulk, so negative where it's bound", "methods_and_checks": ["r²SCAN relaxations, from a learned potential's search, with the other methods as single points on those structures, scaled to their own lattices. They're at 0 K, with one guest in a small periodic cell. A guest is kept to its named sort of site, in the bulk too, though it may prefer another. In our tests on 6 cases in conducting compounds, twice the area moved the lowest segregation energy by 0.03 eV on average (3% of the mean size, and at most 0.05 eV), and the change in the work of separation by 0.02 eV on average (2% of the mean size, and at most 0.03 eV). Harder searches on other potentials found a form over 0.05 eV lower, in the bulk or at the boundary, in 1 of 20 random cases, and on the faces in 1 of 20. The wider cells were of NiAl, RuAl and TiN, the searches were in those, ZrN and TaN, and neither had a silicide or an antisite. Too few measurements could be compared to pass or fail our segregation energies in conducting compounds. Against the only one, a loosely measured free energy in NiAl, r²SCAN bound the guest too strongly, by 438% of the measured size."], "members": [{"member": "Σ3 (112)[1-10] symmetric tilt boundary", "r²SCAN": -0.95, "PBEsol": -0.86, "RPBE": -0.86}, {"member": "Σ5 (310)[001] symmetric tilt boundary", "r²SCAN": -1.66, "PBEsol": -1.32, "RPBE": -1.48}, {"member": "Σ3 (111)[1-10] symmetric tilt boundary", "r²SCAN": -1.44, "PBEsol": -1.3, "RPBE": -1.3}], "agreement": {"margin": 0.05, "all methods": {"on_each_member's_sign": {"agree": 3, "disagree": 0}, "on_each_pair's_order": {"agree": 2, "disagree": 0, "too_close_to_tell": 1}}, "PBEsol against r²SCAN": {"on_each_member's_sign": {"agree": 3, "disagree": 0}, "on_each_pair's_order": {"agree": 2, "disagree": 0, "too_close_to_tell": 1}, "mean_difference": 0.19, "mean_absolute_difference_as_percent_of_the_mean_size": 14.1, "mean_absolute_difference_in_changes_between_members_as_percent_of_their_mean_size": 35.2}, "RPBE against r²SCAN": {"on_each_member's_sign": {"agree": 3, "disagree": 0}, "on_each_pair's_order": {"agree": 3, "disagree": 0}, "mean_difference": 0.137, "mean_absolute_difference_as_percent_of_the_mean_size": 10.1, "mean_absolute_difference_in_changes_between_members_as_percent_of_their_mean_size": 12.7}}}, {"quantity": "change in the ideal work of separation, in eV for each guest, when the boundary is parted into two free faces, with the guest in its lowest form on or just under either face", "methods_and_checks": ["r²SCAN relaxations, from a learned potential's search, with the other methods as single points on those structures, scaled to their own lattices. They're at 0 K, with one guest in a small periodic cell. A guest is kept to its named sort of site, in the bulk too, though it may prefer another. In our tests on 6 cases in conducting compounds, twice the area moved the lowest segregation energy by 0.03 eV on average (3% of the mean size, and at most 0.05 eV), and the change in the work of separation by 0.02 eV on average (2% of the mean size, and at most 0.03 eV). Harder searches on other potentials found a form over 0.05 eV lower, in the bulk or at the boundary, in 1 of 20 random cases, and on the faces in 1 of 20. The wider cells were of NiAl, RuAl and TiN, the searches were in those, ZrN and TaN, and neither had a silicide or an antisite. Too few measurements could be compared to pass or fail our changes to cohesion in conducting compounds. r²SCAN had the right sign for 0 of 2 guests that mechanical tests find to strengthen NiAl's boundaries, or for 2 of 2 with the guest left where the cut finds it. No other compound was checked."], "members": [{"member": "Σ3 (112)[1-10] symmetric tilt boundary", "r²SCAN": -1.73, "PBEsol": -1.51, "RPBE": -1.56}, {"member": "Σ5 (310)[001] symmetric tilt boundary", "r²SCAN": -1.3, "PBEsol": -1.28, "RPBE": -1.25}, {"member": "Σ3 (111)[1-10] symmetric tilt boundary", "note": "So its faces are metastable, and the value of a guest that disturbs them is unsure by up to about 0.3 eV. ", "r²SCAN": -1.6, "PBEsol": -1.36, "RPBE": -1.46}], "agreement": {"margin": 0.05, "all methods": {"on_each_member's_sign": {"agree": 3, "disagree": 0}, "on_each_pair's_order": {"agree": 3, "disagree": 0}}, "PBEsol against r²SCAN": {"on_each_member's_sign": {"agree": 3, "disagree": 0}, "on_each_pair's_order": {"agree": 3, "disagree": 0}, "mean_difference": 0.16, "mean_absolute_difference_as_percent_of_the_mean_size": 10.4, "mean_absolute_difference_in_changes_between_members_as_percent_of_their_mean_size": 51.2}, "RPBE against r²SCAN": {"on_each_member's_sign": {"agree": 3, "disagree": 0}, "on_each_pair's_order": {"agree": 3, "disagree": 0}, "mean_difference": 0.12, "mean_absolute_difference_as_percent_of_the_mean_size": 7.8, "mean_absolute_difference_in_changes_between_members_as_percent_of_their_mean_size": 27.9}}}]}